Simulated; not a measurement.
{"formula": "Hf4C3P", "space_group": "R-3m", "property": "plasma frequency and Fermi velocity", "method": {"name": "r²SCAN", "program": "The DFT code and BoltzTraP2 26.3.1", "known_error": "In our tests on 28 metals, its plasma frequencies missed the measured ones by 13% in the median and were mostly too high, most of all in the magnets Fe and FeSn, at 1.7 and 2.6 times the measured."}, "notes": ["BoltzTraP2 interpolated the bands from 198 irreducible k-points. The sums over the Fermi surface are at 300 K, without spin–orbit coupling. The plasma frequency is Drude's, unscreened. All electrons are taken to have one mean free path λ, which isn't calculated. Correlations that make electrons heavier are left out."], "caution": "The crystal's structure or ground state is in some doubt; see the notes after the results.", "structure": {"cell": {"a": 3.358, "c": 33.846}, "sites": [["Hf", "6c", 0, 0, 0.1146], ["Hf", "6c", 0, 0, 0.3714], ["C", "3a", 0, 0, 0], ["C", "6c", 0, 0, 0.2537], ["P", "3b", 0, 0, 0.5]], "relaxed_in": "r²SCAN", "starting_structure": "a calculated one, made by putting other elements into a structure from the Materials Project or the Crystallography Open Database and relaxing it with the learned potential PET-OMat"}, "values": {"plasma_frequency_eV": 4.19, "rms_fermi_velocity_1e5_m_per_s": 8.37, "resistivity_times_mean_free_path_1e-16_ohm_m2": 23.6, "lowest_plasma_frequency_eV": 1.73, "highest_plasma_frequency_eV": 4.98, "resistivity_times_mean_free_path_along_best_axis_1e-16_ohm_m2": 16.8, "resistivity_times_mean_free_path_along_worst_axis_1e-16_ohm_m2": 126}, "ground_state": {"method": "r²SCAN", "program": "dft", "energy_above_hull_meV_per_atom": 21, "magnetic_order": "none"}, "notes_on_the_results": {"notes": ["The plasma frequency is 4.98 eV in the ab plane and 1.73 along c, with a root mean square of 4.19. On their own k-mesh, these sums have 0.13 states per eV and atom at the Fermi level.", "The resistivity times λ is 16.8 × 10⁻¹⁶ Ω m² in the ab plane and 126 along c, with a harmonic mean of 23.6.", "The remaining notes are on the crystal's structure and ground state.", "The crystal lies 21 meV per atom above another structure of this formula, one from OQMD in space group P6_3/mmc."]}, "run_times": {"this_property": ["r²SCAN single point with band energies, 2 runs (8 atoms, 432 k-points): 15 s (bands at 88 k-points) and 20 s (bands at 198 k-points) on 4 vCPUs (AMD EPYC).", "r²SCAN single point with band energies (8 atoms, 432 k-points, bands at 320 k-points): 10 s on 16 vCPUs (AMD EPYC).", "BoltzTraP2, band interpolation and Boltzmann transport, 2 runs (8 atoms, 4 bands): 7 s (198 irreducible k-points) and 8 s (88 irreducible k-points) on 4 vCPUs (AMD EPYC).", "Together these used 6.0 vCPU-minutes."]}}